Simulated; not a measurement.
{"material": "Al₃Sc(111) on Ta₂C(01−11) (anti-CdI₂ structure)", "family": "metal films on conducting carbides and nitrides", "design": {"metal": "Al3Sc(111)", "substrate": "Ta2C(01-11)"}, "interface": "Al₃Sc(111) on Ta₂C(01−11) (anti-CdI₂ structure)", "metal_structure": "L1₂", "model": "A clean film on a clean face, at 0 K. It is strained to a common cell with at least six of its atoms to a layer, and never to a smaller one or a multiple of that, even where the two lattices match, so it usually meets the face at many different sites. The work of adhesion is the work to part them, or twice the metal's surface energy if that is less. The contact angle follows from it by the Young–Dupré equation.", "method": "r²SCAN+rVV10 with PAW at 450 eV, in the DFT code. The learned potential PET-MAD searched for the face's reconstruction and the film's placing, and DFT relaxed the lowest that it found, with the ceramic's lower half held and the film's outer layers rigid. There is no dipole correction. Each material's crystal and surface energy, and an insulator's band edges, were calculated once beforehand, and aren't among this design's timed runs.", "check_against_measurements": {"summary": "The work of adhesion was compared with published wetting, mostly read at second hand (Samsonov 1980, Xiao 1996, Nicholas 1998, Frage 2002, and others). Nearly all is of liquid drops, whose works were divided by 0.78, the median ratio of the liquids' measured tensions to the calculated surface energies. Only six pairs on these crystals were scored, too few for a verdict. Changes between Ag, Cu, Co and Ni on TiN were 0.89 J/m² off, against 1.68 for predicting none. The one change of substrate was 2.7 J/m² off, against a single doubtful angle for Co on ZrN, so the least change is supported only for a change of metal. On TiN and TiC, Ag, Cu, Co and Sn came out 0.5 to 1.2 J/m² too high. Pairs that reacted in the laboratory or were disputed were left out, though some are allowed here, such as Co on TiC. The angle was not scored, and the height is unchecked. Those six are all on the rock salt structure. Two that were found later, Cu on Mo₂C and Ag on Ti₂SnC, were missed by 0.1 and 0.2 J/m². The second was calculated to wet fully, so its value is just twice silver's surface energy. The other structures are unchecked, as are films of Sb, Bi and compounds.", "properties": {"work of adhesion": {"bar": "missed, with an error in a change of 1.30 J/m² where at most 0.45 was allowed, on 4 independent changes where 8 were needed", "least_change_taken_as_resolved": "1.5 J/m²"}}}, "warnings": ["The film is perfectly ordered, and none of its elements is let gather at a face. Its contact angle is only formal."], "work_of_adhesion_J_per_m2": 3.0, "work_to_part_J_per_m2": 3.11, "work_to_part_before_sides_relax_J_per_m2": 3.61, "work_to_part_by_PET_MAD_J_per_m2": 2.79, "given_back_as_sides_relax_J_per_m2": {"film": 0.31, "ceramic": 0.19}, "contact_angle_degrees": 0, "metal_surface_energy_J_per_m2": 1.5, "ceramic_surface_energy_mean_of_both_faces_J_per_m2": 3.0, "first_layer_above_highest_ceramic_atom_angstrom": 2.22, "first_layer_to_nearest_ceramic_atom": {"Al–Ta": {"least_angstrom": 2.63, "mean_angstrom": 2.76, "film_atoms": 9, "film_atoms_near_the_least": 9, "near_means_within_angstrom": 0.35}, "Al–C": {"least_angstrom": 2.12, "mean_angstrom": 3.07, "film_atoms": 9, "film_atoms_near_the_least": 1, "near_means_within_angstrom": 0.35}, "Sc–Ta": {"least_angstrom": 2.89, "mean_angstrom": 2.95, "film_atoms": 3, "film_atoms_near_the_least": 3, "near_means_within_angstrom": 0.35}, "Sc–C": {"least_angstrom": 2.42, "mean_angstrom": 2.94, "film_atoms": 3, "film_atoms_near_the_least": 2, "near_means_within_angstrom": 0.35}}, "in_the_top_angstrom_of_a_cell_of_the_bare_face": "1 C and 2 Ta", "area_angstrom2": 87.1, "film_principal_strains": [0.0458, -0.0363], "angle_as_laid_between_film_shortest_in_plane_bond_and_face_shortest_repeat_degrees": 18.2, "k_mesh": [4, 2, 1], "crystals": ["Ta₂C is indexed in P-3m1, with a = 3.103 Å, c = 4.933 Å, as DFT relaxed it. It started from the Crystallography Open Database's entry 8101059, which PET-MAD relaxed first.", "Al₃Sc is indexed in Pm-3m, with a = 4.079 Å, as DFT relaxed it. It started from the Materials Project's entry mp-2121, which PET-MAD relaxed first."], "structure_relaxed_by_PET_MAD": {"cell_angstrom": [[1.551, 5.617, 0.0], [-13.963, 5.617, 0.0], [0.0, 0.0, 27.823]], "elements": ["Ta", "Ta", "Ta", "Ta", "Ta", "C", "C", "C", "C", "C", "Ta", "Ta", "Ta", "Ta", "Ta", "Ta", "Ta", "Ta", "Ta", "Ta", "C", "C", "C", "C", "C", "Ta", "Ta", "Ta", "Ta", "Ta", "Ta", "Ta", "Ta", "Ta", "Ta", "C", "C", "C", "C", "C", "Ta", "Ta", "Ta", "Ta", "Ta", "Ta", "Ta", "Ta", "Ta", "Ta", "C", "C", "C", "C", "C", "Ta", "Ta", "Ta", "Ta", "Ta", "Al", "Al", "Al", "Al", "Al", "Al", "Al", "Al", "Al", "Sc", "Sc", "Sc", "Al", "Al", "Al", "Al", "Al", "Al", "Al", "Al", "Al", "Sc", "Sc", "Sc", "Al", "Al", "Al", "Al", "Al", "Al", "Al", "Al", "Al", "Sc", "Sc", "Sc", "Al", "Al", "Al", "Al", "Al", "Al", "Al", "Al", "Al", "Sc", "Sc", "Sc"], "positions_angstrom": [[-9.308, 6.671, 5.564], [-6.205, 6.671, 5.564], [-3.102, 6.671, 5.564], [-12.411, 6.671, 5.564], [-1.551, 1.054, 5.564], [-10.86, 8.163, 5.5], [-7.757, 8.163, 5.5], [-6.205, 2.546, 5.5], [0.0, 2.546, 5.5], [-3.103, 2.546, 5.5], [-9.308, 9.642, 5.847], [-7.757, 4.025, 5.847], [-4.654, 4.025, 5.847], [-12.411, 9.642, 5.847], [-1.551, 4.025, 5.847], [-10.86, 7.942, 7.819], [-7.757, 7.942, 7.819], [-4.654, 7.942, 7.819], [-0.0, 2.325, 7.819], [-3.103, 2.325, 7.819], [-9.308, 9.474, 7.987], [-7.757, 3.856, 7.987], [-4.654, 3.856, 7.987], [-12.411, 9.474, 7.987], [-1.551, 3.856, 7.987], [-12.411, 5.385, 8.174], [-9.308, 5.385, 8.174], [-6.206, 5.385, 8.174], [0.0, 5.385, 8.174], [-3.103, 5.385, 8.174], [-9.295, 9.244, 10.177], [-7.763, 3.633, 10.194], [-4.665, 3.616, 10.2], [-12.408, 9.24, 10.162], [-1.556, 3.619, 10.179], [-12.407, 5.164, 10.347], [-9.307, 5.146, 10.416], [-6.207, 5.146, 10.405], [-0.003, 5.156, 10.364], [-3.104, 5.151, 10.382], [-10.844, 6.666, 10.508], [-7.758, 6.653, 10.53], [-4.654, 6.671, 10.516], [-0.016, 1.066, 10.477], [-1.552, 6.672, 10.542], [-10.861, 10.65, 12.486], [-9.34, 4.959, 12.679], [-6.199, 4.984, 12.638], [0.027, 4.966, 12.527], [-3.102, 5.0, 12.55], [-10.883, 6.503, 12.754], [-7.791, 6.49, 12.744], [-4.641, 6.504, 12.701], [0.005, 0.881, 12.67], [-1.523, 6.47, 12.779], [-9.364, 7.974, 12.807], [-6.227, 7.937, 12.856], [-4.62, 2.361, 12.937], [-12.41, 8.009, 12.782], [-1.507, 2.367, 12.912], [-18.728, 17.574, 15.234], [-14.686, 13.944, 15.413], [-24.595, 15.221, 14.964], [-17.679, 12.676, 15.409], [-11.945, 14.662, 15.048], [-21.339, 16.676, 15.405], [-16.751, 15.653, 15.036], [-12.518, 11.845, 14.792], [-20.586, 19.58, 15.196], [-19.406, 14.77, 15.394], [-13.859, 16.8, 15.106], [-23.631, 18.083, 15.147], [-21.146, 15.002, 17.622], [-15.457, 16.832, 17.594], [-11.336, 13.107, 17.514], [-18.256, 15.98, 17.625], [-14.168, 12.197, 17.557], [-22.461, 19.654, 17.517], [-19.096, 13.12, 17.663], [-13.374, 15.027, 17.55], [-23.192, 16.829, 17.598], [-20.355, 17.828, 17.688], [-16.291, 14.037, 17.651], [-12.094, 10.325, 17.484], [-17.879, 14.333, 19.968], [-12.19, 16.206, 19.968], [-22.016, 18.078, 19.968], [-19.172, 19.014, 19.968], [-15.035, 15.269, 19.968], [-24.86, 17.142, 19.968], [-19.947, 16.206, 19.968], [-15.81, 12.461, 19.968], [-24.084, 19.95, 19.968], [-17.103, 17.142, 19.968], [-12.966, 13.397, 19.968], [-22.792, 15.269, 19.968], [-18.741, 17.454, 22.324], [-14.604, 13.709, 22.324], [-24.429, 15.582, 22.324], [-17.448, 12.773, 22.324], [-11.759, 14.645, 22.324], [-21.585, 16.518, 22.324], [-16.672, 15.582, 22.324], [-12.535, 11.837, 22.324], [-20.809, 19.326, 22.324], [-19.516, 14.645, 22.324], [-13.828, 16.518, 22.324], [-23.654, 18.39, 22.324]]}, "structure_relaxed_by_DFT": {"cell_angstrom": [[1.551, 5.617, 0.0], [-13.963, 5.617, 0.0], [0.0, 0.0, 27.823]], "elements": ["Ta", "Ta", "Ta", "Ta", "Ta", "C", "C", "C", "C", "C", "Ta", "Ta", "Ta", "Ta", "Ta", "Ta", "Ta", "Ta", "Ta", "Ta", "C", "C", "C", "C", "C", "Ta", "Ta", "Ta", "Ta", "Ta", "Ta", "Ta", "Ta", "Ta", "Ta", "C", "C", "C", "C", "C", "Ta", "Ta", "Ta", "Ta", "Ta", "Ta", "Ta", "Ta", "Ta", "Ta", "C", "C", "C", "C", "C", "Ta", "Ta", "Ta", "Ta", "Ta", "Al", "Al", "Al", "Al", "Al", "Al", "Al", "Al", "Al", "Sc", "Sc", "Sc", "Al", "Al", "Al", "Al", "Al", "Al", "Al", "Al", "Al", "Sc", "Sc", "Sc", "Al", "Al", "Al", "Al", "Al", "Al", "Al", "Al", "Al", "Sc", "Sc", "Sc", "Al", "Al", "Al", "Al", "Al", "Al", "Al", "Al", "Al", "Sc", "Sc", "Sc"], "positions_angstrom": [[-9.308, 6.671, 5.564], [-6.205, 6.671, 5.564], [-3.102, 6.671, 5.564], [-12.411, 6.671, 5.564], [-1.551, 1.054, 5.564], [-10.86, 8.163, 5.5], [-7.757, 8.163, 5.5], [-6.205, 2.546, 5.5], [0.0, 2.546, 5.5], [-3.103, 2.546, 5.5], [-9.308, 9.642, 5.847], [-7.757, 4.025, 5.847], [-4.654, 4.025, 5.847], [-12.411, 9.642, 5.847], [-1.551, 4.025, 5.847], [-10.86, 7.942, 7.819], [-7.757, 7.942, 7.819], [-4.654, 7.942, 7.819], [-0.0, 2.325, 7.819], [-3.103, 2.325, 7.819], [-9.308, 9.474, 7.987], [-7.757, 3.856, 7.987], [-4.654, 3.856, 7.987], [-12.411, 9.474, 7.987], [-1.551, 3.856, 7.987], [-12.411, 5.385, 8.174], [-9.308, 5.385, 8.174], [-6.206, 5.385, 8.174], [0.0, 5.385, 8.174], [-3.103, 5.385, 8.174], [-9.294, 9.234, 10.154], [-7.755, 3.613, 10.18], [-4.663, 3.611, 10.184], [-12.401, 9.234, 10.136], [-1.554, 3.618, 10.156], [-12.408, 5.154, 10.316], [-9.307, 5.136, 10.391], [-6.212, 5.137, 10.386], [-0.002, 5.155, 10.34], [-3.11, 5.148, 10.362], [-10.851, 6.668, 10.487], [-7.762, 6.652, 10.525], [-4.669, 6.674, 10.511], [-0.009, 1.073, 10.475], [-1.559, 6.674, 10.523], [-10.861, 10.644, 12.442], [-9.336, 4.948, 12.638], [-6.194, 4.98, 12.624], [0.025, 4.955, 12.488], [-3.11, 4.978, 12.521], [-10.892, 6.486, 12.738], [-7.786, 6.476, 12.72], [-4.642, 6.491, 12.682], [-0.002, 0.858, 12.646], [-1.544, 6.447, 12.741], [-9.366, 7.949, 12.79], [-6.232, 7.936, 12.855], [-4.64, 2.355, 12.92], [-12.415, 8.007, 12.752], [-1.524, 2.343, 12.852], [-18.709, 17.617, 15.252], [-14.738, 13.974, 15.329], [-24.593, 15.197, 14.898], [-17.658, 12.725, 15.404], [-11.985, 14.655, 14.984], [-21.309, 16.733, 15.334], [-16.777, 15.691, 15.031], [-12.509, 11.825, 14.742], [-20.587, 19.627, 15.173], [-19.408, 14.812, 15.36], [-13.868, 16.814, 15.079], [-23.649, 18.066, 15.111], [-21.15, 15.046, 17.594], [-15.453, 16.887, 17.598], [-11.35, 13.112, 17.505], [-18.261, 16.018, 17.612], [-14.172, 12.241, 17.542], [-22.467, 19.688, 17.494], [-19.098, 13.16, 17.646], [-13.387, 15.044, 17.514], [-23.203, 16.853, 17.592], [-20.356, 17.867, 17.638], [-16.283, 14.088, 17.613], [-12.117, 10.339, 17.41], [-17.88, 14.37, 19.938], [-12.191, 16.242, 19.938], [-22.017, 18.114, 19.938], [-19.173, 19.051, 19.938], [-15.036, 15.306, 19.938], [-24.861, 17.178, 19.938], [-19.948, 16.242, 19.938], [-15.811, 12.497, 19.938], [-24.085, 19.987, 19.938], [-17.104, 17.178, 19.938], [-12.967, 13.434, 19.938], [-22.793, 15.306, 19.938], [-18.742, 17.49, 22.293], [-14.605, 13.746, 22.293], [-24.43, 15.618, 22.293], [-17.449, 12.809, 22.293], [-11.76, 14.682, 22.293], [-21.586, 16.554, 22.293], [-16.673, 15.618, 22.293], [-12.536, 11.873, 22.293], [-20.81, 19.363, 22.293], [-19.517, 14.682, 22.293], [-13.829, 16.554, 22.293], [-23.654, 18.426, 22.293]]}, "work_of_adhesion_is_capped": "The calculated work to part is larger than the metal's own work of cohesion, so the work of adhesion is the latter. The work to part is the interface's, and a margin of under about 0.1 J/m² doesn't settle which would break first.", "run_times": ["search of a film's placings with PET-MAD (108 atoms): 50 s on 16 vCPUs (AMD EPYC).", "r²SCAN+rVV10 relaxation of a slab, 5 runs (48 to 108 atoms): 24 to 274 s each on 16 vCPUs (AMD EPYC, Intel Xeon)."]}